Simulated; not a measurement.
{"formula": "Pb(O2)Br2", "space_group": "C2/m", "property": "refractive index and optical absorption", "method": {"name": "r²SCAN+rVV10 by independent particles, moved to HSE06's gap, without excitons, local fields, phonons or spin–orbit coupling", "program": "dft", "known_error": "We have no test on magnets, and in our tests on 54 other crystals with direct gaps over 1.2 eV, it missed the refractive index measured below the gap by 3% on average."}, "notes": ["In a magnet one shift for all transitions is crude, and those within an ion's own shell, which colour many such crystals, are missing. Local fields would lower the index and the absorption most for light polarised perpendicular to its layers. In our tests on four layered semiconductors, that index less the one within the layers was 0.2 to 0.6 too high, so a large birefringence may be half the real one, and a small one many times too small or of the wrong sign. If p, d or f levels of Pb form a band edge, spin–orbit coupling mixes them, which can brighten a weak or forbidden transition, though not one that parity forbids.", "Local fields, which are strong in an O–O pair, would lower the index most along its bond, and can halve the birefringence.", "Spin–orbit coupling, which is left out, narrows the band gap by an estimated 0.34 eV, and may move the onsets by as much.", "The onsets share the error of HSE06's gap. We have no test on such magnets, and in our tests on 44 magnetic insulators of 3d metals HSE06 missed the measured gap by 0.7 eV on average.", "The remaining notes are on the crystal's structure and ground state.", "Where the moments lie on non-metals, the gap in r²SCAN+rVV10 can be far narrower than a hybrid functional's.", "With spin–orbit coupling a gap in r²SCAN+rVV10 is usually too narrow, so it needn't be nearer the real one than the gap without.", "r²SCAN+rVV10 can choose the wrong magnetic order, or give one to a crystal that really has none."], "values": {"refractive_index_at_long_wavelengths": 1.93, "electronic_permittivity": 3.72, "refractive_index_at_589_nm": 1.99, "refractive_index_at_589_nm_by_polarisation": {"nearly perpendicular to the ab plane": 1.91, "along b": 2.0, "at 5° from a": 2.06}, "birefringence_at_long_wavelengths": 0.13, "birefringence_at_589_nm": 0.142, "abbe_number": 20, "onset_of_direct_absorption_at_1_per_μm_eV": 3.94, "onset_above_band_gap_eV": 0.37, "onset_of_direct_absorption_at_10_per_μm_eV": 4.91, "direct_absorption_at_589_nm_per_μm": 0, "efficiency_of_an_ideal_solar_cell_0.5_μm_thick_by_direct_absorption_percent": 0.0}, "structure": {"cell": {"a": 7.546, "b": 4.414, "c": 8.784, "beta": 98.39}, "sites": [["Pb", "2a", 0, 0, 0], ["Br", "4i", 0.3677, 0, 0.1934], ["O", "4i", 0.075, 0, 0.4838]], "relaxed_in": "r²SCAN+rVV10", "starting_structure": "a calculated one from the Alexandria database"}, "ground_state": {"method": "r²SCAN+rVV10", "program": "dft", "energy_above_hull_meV_per_atom": 37, "magnetic_order": "antiferromagnetic"}, "notes_on_the_results": {"notes": ["Every transition is moved up by 0.99 eV, which makes the least direct gap 3.93 eV, as in HSE06. The band gap in HSE06 is 3.57 eV, and without phonons nothing is absorbed between the two.", "The transition across r²SCAN+rVV10's least direct gap is weak: its Kane energy 2|p|²/m is 0.01 eV, as a mean over polarisations. That is summed over the 2 transitions within about 0.03 eV of the lowest. The first transition at that point whose mean Kane energy is 1 eV or more lies 1.80 eV higher.", "The polarisations' onsets lie close together: their spread, from where one reaches 1 per μm to where all do, is 0.04 eV.", "Up to 11 eV, the mean ε₂, smoothed by 0.1 eV, has 5 peaks, of which the lowest in energy and the most prominent are 0.31 at 4.1 eV, 11 at 6.1 eV, 4.3 at 8.8 eV and 3.6 at 10.5 eV."]}, "run_times": {"this_property": ["HSE06 single point with band energies (10 atoms, 30 k-points, bands at 8 k-points, spin-polarised): 25 s on 16 vCPUs (Intel Xeon).", "r²SCAN+rVV10 single point with independent-particle optics (10 atoms, 144 k-points, 72-point k-mesh for the optics, 92 bands, k·p interpolation between the k-points, spin-polarised): 31 s on 16 vCPUs (Intel Xeon).", "r²SCAN+rVV10 single point with independent-particle optics (10 atoms, 144 k-points, 1 k-point for the optics, 23 empty bands, spin-polarised): 17 s on 16 vCPUs (Intel Xeon).", "Together these used 19 vCPU-minutes."]}}